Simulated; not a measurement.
{"film": "amorphous MgAl₂O₄", "guest": "Ir", "charge": "0", "method": "Plane-wave PAW DFT in our DFT code, at Γ, in fixed periodic cells with one added atom of the guest. Many starts were proposed by a learned potential, and r²SCAN found every structure here, with a cutoff of 330 eV, coarse grids and a held total spin. Energies are single points at those structures, with a free spin and the program's search for lower electronic states, in r²SCAN, r²SCAN+rVV10 and PBEsol at 570 eV, and in HSE06 and DD-PBE0 at 510 eV. (The cutoffs are smooth, and the program's warnings quote their upper ends, 10% higher.) Another method may prefer another site, spin or path than r²SCAN's. DD-PBE0 is PBE0 with 1/ε∞ of exact exchange, here 0.36. A full shell with a wide gap was tested for a magnetic state only in r²SCAN. There is no spin–orbit coupling, and no thermal or zero-point term. A cell's highest filled and lowest empty Kohn–Sham levels are given where they lie at the guest, shifted for its images, which can put them outside the gap.", "cells": "The film is modelled by 6 periodic cells, with no surface, which were chosen from 8 for a low energy and a wide gap. First the learned potential PET-MAD-S 1.6 quenched them from the melt at a median rate of about 60 K/ps, with springs to keep hot anions from pairing. r²SCAN, in an earlier build of our DFT code, then aged each by keeping whichever of over 100 local disturbances lowered it, and r²SCAN+rVV10 relaxed it to zero stress. This record uses 2 of them.", "check_against_measurements": "This film and charge haven't been checked. In the method's main check, which it missed, singly charged ions' barriers in SiO₂ and As₂Se₃ were about a quarter too low. Six looser comparisons were from 56% too low to 31% too high, and four disputed or doubtful measurements were missed by factors of 2 to 9.", "known_errors": "Cells' barriers scatter by a median 21% of their mean. A missed chain leaves a barrier too high, and a missed site too low. Searched twice as hard from another seed, 11 barriers under 2.8 eV moved by a mean of 7% (37% at worst). Higher ones are usually too high: 11 moved by a mean of 12% (39% at worst), mostly downwards. The RPA, at r²SCAN's structures, differed from 113 full shells' barriers by a mean of 4%, and VASP's r²SCAN from 14 barriers by 1%. In cells four times as large, 9 barriers at charge +1 moved by a mean of 1.4%, and 3 other saddles weren't found again. Real films have rarer and deeper traps, and other defects, than a few small cells do.", "film_alone": {"atoms_in_a_cell": {"Al": 30, "Mg": 15, "O": 60}, "density_g_per_cm3": 3.11, "r²SCAN_permittivity_at_Γ_as_a_median_of_three_cells": {"static": 8.49, "optical": 2.79}, "gap_at_Γ_eV": {"r²SCAN": 4.29, "r²SCAN+rVV10": 4.22, "PBEsol": 3.54, "HSE06": 5.33, "DD-PBE0": 7.17}}, "definitions": "A cell's barrier is the highest top on the lowest chain of hops found that takes the guest from its lowest site to a site at least 10 Å away, and counts from the lowest site. The search, in r²SCAN, pulled the guest from the low sites in many directions, ran elastic bands between some of them, converged the saddles that mattered, and relaxed to both sides of each. The other methods were run only at the first site and r²SCAN's one or two highest tops, so they can miss their own highest. It's that atom's own barrier, with no field and no other defect. The charge is the whole cell's, and the barrier has no correction for its images. The film's strain energy is that of its atoms as they stand, with the guest taken away, over the untouched film. Its lasting change compares the last site with the first, each emptied and relaxed. Two of the film's atoms count as bonded up to 0.33 Å over their covalent radii's sum, unless both are Si, Ge, B or P and they share two or more N, O or C neighbours. A bond is listed as broken or made only if their distance also changes by over 0.5 Å, and a metal's contacts with metals, Si or Ge aren't listed.", "this_charge's_mean_energy_over_the_stablest_at_mid-gap_eV": {"r²SCAN": 0.38, "HSE06": 0.87}, "mean_barrier_eV": {"r²SCAN": 2.46, "r²SCAN+rVV10": 2.48, "PBEsol": 2.48, "HSE06": 2.41, "DD-PBE0": 2.4}, "methods_spread_percent_of_r²SCAN's": 3, "methods_agree_on_the_cells'_order": false, "rates": {"about": "log₁₀ of the rate a second of such a move, from each method's mean barrier, with an assumed prefactor of 10¹³ a second, no field, and the film and the charge unchanged. An error of 0.2 eV is 1.5 powers of ten at 400 °C.", "100 °C": {"r²SCAN": -20.2, "r²SCAN+rVV10": -20.5, "PBEsol": -20.5, "HSE06": -19.5, "DD-PBE0": -19.4, "r²SCAN's_slowest_and_fastest_cells": [-20.3, -20.3]}, "400 °C": {"r²SCAN": -5.4, "r²SCAN+rVV10": -5.6, "PBEsol": -5.6, "HSE06": -5.0, "DD-PBE0": -5.0, "r²SCAN's_slowest_and_fastest_cells": [-5.5, -5.4]}}, "by_cell": {"cell 1": {"search": "12 paths that a learned potential proposed, 1136 pulls and 31 bands met 442 sites and 133 converged saddles, in 36,874 force calls, of which the last 2,433 gained little or nothing. It had gone on from a lower site that was found after it first ended.", "barrier_eV": {"r²SCAN": 2.46, "r²SCAN+rVV10": 2.51, "PBEsol": 2.48, "HSE06": 2.33, "DD-PBE0": 2.24}, "r²SCAN": {"lowest_site": {"film's_bonds_changed": {"broken": {"Al–O": 5, "Mg–O": 6}, "made": {"Al–O": 6, "Mg–O": 9}}, "neighbours_Å": "O 2.03, O 2.10, O 2.38, Al 2.49", "guest's_Bader_charge_e": -0.35, "cell's_moment_μB": 1.0, "guest's_Hirshfeld_moment_μB": 0.74, "highest_filled_level": {"over_the_film's_valence_edge_eV": 1.97, "share_on_the_guest": 0.56}, "lowest_empty_level": {"over_the_film's_valence_edge_eV": 3.78, "share_on_the_guest": 0.62}, "film's_strain_energy_eV": 3.61, "atoms_within_3.6_Å_of_the_guest_xyz": "O 1.67 -1.03 0.52; O -1.65 1.26 0.27; O -1.58 -0.71 -1.63; Al 0.89 1.27 -1.95; Al -0.51 2.59 0.28; O -0.59 0.36 2.65; Al 2.05 -1.29 -1.31; Mg -2.22 -1.92 -0.27; Al -2.14 0.71 1.95; O 2.57 0.53 -1.49; O -0.51 -2.99 0.15; O -0.21 2.65 -1.47; Mg 2.91 0.58 0.75; Al 1.12 -2.77 0.84; Al -0.73 -1.02 -3.10; O -3.01 -0.77 1.27; O 0.67 2.96 1.52; O 0.99 -1.62 -2.90; O -0.13 0.76 -3.42; Mg 0.83 1.61 3.00"}, "highest_top": {"distance_from_the_lowest_site_Å": 8.7, "film's_bonds_changed_since_then": {"broken": {"Al–O": 4, "Mg–O": 5}, "made": {"Al–O": 9, "Mg–O": 3}}, "neighbours_Å": "O 1.98, O 2.31, Al 2.37, Al 2.46, Mg 2.57", "guest's_Bader_charge_e": -0.49, "cell's_moment_μB": 1.0, "guest's_Hirshfeld_moment_μB": 0.73, "highest_filled_level": {"over_the_film's_valence_edge_eV": 2.37, "share_on_the_guest": 0.74}, "lowest_empty_level": {"over_the_film's_valence_edge_eV": 4.07, "share_on_the_guest": 0.61}, "film's_strain_energy_eV": 3.36, "atoms_within_3.6_Å_of_the_guest_xyz": "O -0.97 -1.72 0.09; O 0.42 0.78 -2.13; Al -1.22 1.32 -1.55; Al 1.50 -0.98 1.69; Mg 2.20 0.17 -1.31; O 1.04 2.42 0.58; Mg -2.54 -0.55 0.72; O 2.64 -0.17 0.60; O -2.70 0.60 -0.87; O 0.56 -0.04 2.88; Mg 1.08 1.77 2.43; Mg 0.28 -3.22 0.15; O -2.17 0.26 2.44; O -0.89 3.06 -1.28; Mg -2.14 -2.29 -1.44; O 1.50 -2.74 1.63"}, "hops": [{"top_eV": 1.13, "top_is": "the highest point of a pull or a band, as no saddle converged", "neighbours_at_the_top_Å": "O 2.03, O 2.07, O 2.43, Al 3.03, Mg 3.12, Mg 3.31", "next_site_eV": 0.5, "neighbours_there_Å": "O 1.99, O 2.05, Mg 2.67, Mg 2.69", "guest_moves_Å": 2.2, "film's_largest_move_Å": 1.3, "lesser_sites_passed": 3}, {"top_eV": 2.2, "neighbours_at_the_top_Å": "O 1.95, O 2.12, O 2.56, Al 2.58, Mg 3.18", "next_site_eV": 0.43, "neighbours_there_Å": "O 2.04, O 2.23, Al 2.42, O 2.58, O 2.66, Mg 2.74", "guest_moves_Å": 1.3, "film's_largest_move_Å": 1.1, "lesser_sites_passed": 6}, {"top_eV": 2.42, "neighbours_at_the_top_Å": "O 2.01, O 2.12, Al 2.26, O 2.60, Al 2.78", "next_site_eV": 1.38, "neighbours_there_Å": "O 2.02, O 2.04, Al 2.36, Al 2.48, Al 2.90", "guest_moves_Å": 4.0, "film's_largest_move_Å": 1.0, "lesser_sites_passed": 3}, {"top_eV": 2.39, "neighbours_at_the_top_Å": "O 2.22, Al 2.37, O 2.38, O 2.40, Al 2.40, O 2.48, Mg 2.78", "next_site_eV": 1.73, "neighbours_there_Å": "O 2.10, O 2.16, O 2.32, Al 2.39, O 2.44, Mg 2.54, Al 2.66", "guest_moves_Å": 2.3, "film's_largest_move_Å": 0.7, "lesser_sites_passed": 1}, {"top_eV": 2.46, "neighbours_at_the_top_Å": "O 1.98, O 2.31, Al 2.37, Al 2.46, Mg 2.57", "next_site_eV": 0.61, "neighbours_there_Å": "O 1.95, O 2.00, Al 2.40, Mg 2.64", "guest_moves_Å": 3.0, "film's_largest_move_Å": 1.4, "lesser_sites_passed": 3}, {"top_eV": 1.59, "neighbours_at_the_top_Å": "O 2.01, O 2.22, O 2.34, Mg 2.50, Al 2.57, Mg 2.71", "next_site_eV": 1.26, "neighbours_there_Å": "O 1.99, O 2.02, Al 2.42, Mg 2.52, Mg 2.99, Al 3.13", "guest_moves_Å": 1.7, "film's_largest_move_Å": 0.8, "lesser_sites_passed": 1}], "film's_bonds_changed_at_the_end": {"broken": {"Al–O": 3, "Mg–O": 5}, "made": {"Al–O": 7, "Mg–O": 4}}, "lasting_change_in_the_film_eV": -0.53}}, "cell 2": {"search": "13 paths that a learned potential proposed, 234 pulls and 11 bands met 145 sites and 54 converged saddles, in 9,156 force calls, of which the last 4,170 gained little or nothing.", "barrier_eV": {"r²SCAN": 2.47, "r²SCAN+rVV10": 2.46, "PBEsol": 2.48, "HSE06": 2.49, "DD-PBE0": 2.56}, "r²SCAN": {"lowest_site": {"film's_bonds_changed": {"broken": {"Mg–O": 1}, "made": {"Mg–O": 2}}, "neighbours_Å": "O 2.03, O 2.09, O 2.18, Al 2.43, Al 2.56", "guest's_Bader_charge_e": -0.41, "cell's_moment_μB": 1.0, "guest's_Hirshfeld_moment_μB": 0.61, "highest_filled_level": {"over_the_film's_valence_edge_eV": 1.6, "share_on_the_guest": 0.51}, "lowest_empty_level": {"over_the_film's_valence_edge_eV": 3.21, "share_on_the_guest": 0.52}, "film's_strain_energy_eV": 2.01, "atoms_within_3.6_Å_of_the_guest_xyz": "O -1.45 0.77 1.19; O 1.23 -0.85 -1.46; O -0.85 0.64 -1.90; Al 0.98 -2.21 -0.17; Al -0.57 -1.19 -2.19; Al -0.28 2.02 1.69; O 1.19 1.20 2.22; Mg 2.35 0.82 -1.27; Mg -2.69 0.60 -1.23; O -0.32 -2.82 -1.33; Al 0.95 -0.36 2.98; O -2.39 -1.98 0.68; O -0.72 -1.13 2.94; Al -1.18 -2.47 1.82; Al -0.01 1.80 -2.88; O 0.39 -3.18 1.33; O -2.36 -1.37 -2.20; O -0.37 3.42 0.74; Al -1.98 0.30 2.90"}, "highest_top": {"distance_from_the_lowest_site_Å": 9.2, "film's_bonds_changed_since_then": {"broken": {"Mg–O": 1}, "made": {"Mg–O": 2}}, "neighbours_Å": "O 1.96, O 2.19, O 2.24, Mg 2.47", "guest's_Bader_charge_e": -0.38, "cell's_moment_μB": 1.0, "guest's_Hirshfeld_moment_μB": 0.72, "highest_filled_level": {"over_the_film's_valence_edge_eV": 2.53, "share_on_the_guest": 0.59}, "lowest_empty_level": {"over_the_film's_valence_edge_eV": 4.24, "share_on_the_guest": 0.58}, "film's_strain_energy_eV": 3.34, "atoms_within_3.6_Å_of_the_guest_xyz": "O 0.27 -0.78 1.77; O -1.18 1.72 -0.66; O -0.03 -0.54 -2.17; Mg -1.75 -1.23 -1.23; Al 1.21 0.75 2.04; Al -0.44 2.63 0.62; Al 1.20 0.73 -2.41; O 1.16 2.35 1.40; Al 0.79 -2.30 -1.80; O 2.31 -1.90 -0.80; O -3.09 -1.50 0.12; O -0.96 -3.14 1.07; O -0.93 -2.84 -1.80; O 1.44 2.47 -2.04; Mg 3.46 -0.30 -0.66; Al -0.51 -0.91 3.41; Al -2.68 1.76 -1.58"}, "hops": [{"top_eV": 2.18, "neighbours_at_the_top_Å": "O 2.08, Al 2.27, O 2.29, O 2.37, Al 2.50, O 2.56, Mg 2.61, Mg 2.95", "next_site_eV": 0.68, "neighbours_there_Å": "O 1.99, O 2.07, Al 2.47, Mg 2.62, Al 2.69, Mg 2.86, Al 2.91", "guest_moves_Å": 3.4, "film's_largest_move_Å": 0.7, "lesser_sites_passed": 2}, {"top_eV": 2.0, "top_is": "the highest point of a pull or a band, as no saddle converged", "neighbours_at_the_top_Å": "O 2.05, O 2.11, O 2.26, Mg 2.61, Mg 2.64, Al 2.85", "next_site_eV": 1.58, "neighbours_there_Å": "O 1.97, O 2.06, Mg 2.50", "guest_moves_Å": 1.0, "film's_largest_move_Å": 0.6}, {"top_eV": 2.31, "neighbours_at_the_top_Å": "O 2.12, O 2.41, Mg 2.67, Al 2.82", "next_site_eV": 0.89, "neighbours_there_Å": "O 2.16, O 2.16, O 2.39, Al 2.50, Mg 3.23", "guest_moves_Å": 4.2, "film's_largest_move_Å": 1.1, "lesser_sites_passed": 4}, {"top_eV": 1.36, "neighbours_at_the_top_Å": "O 2.14, O 2.27, O 2.42, Mg 3.11, Al 3.17", "next_site_eV": 0.71, "neighbours_there_Å": "O 2.16, O 2.17, O 2.42, Al 2.50, Mg 3.05", "guest_moves_Å": 0.6, "film's_largest_move_Å": 1.0}, {"top_eV": 2.36, "neighbours_at_the_top_Å": "O 2.08, O 2.29, Al 2.45, O 2.63, Mg 2.86", "next_site_eV": 1.45, "neighbours_there_Å": "O 2.07, O 2.20, O 2.22, Al 2.56, Mg 2.63, Al 2.71", "guest_moves_Å": 1.9, "film's_largest_move_Å": 1.0, "lesser_sites_passed": 1}, {"top_eV": 2.47, "neighbours_at_the_top_Å": "O 1.96, O 2.19, O 2.24, Mg 2.47", "next_site_eV": 0.0, "neighbours_there_Å": "O 2.03, O 2.09, O 2.18, Al 2.43, Al 2.56", "guest_moves_Å": 4.0, "film's_largest_move_Å": 1.0, "lesser_sites_passed": 2}], "film's_bonds_changed_at_the_end": "none", "lasting_change_in_the_film_eV": 0.0}}}, "run_times": ["further relaxations at one charge, in r²SCAN at the searches' cutoff, in our DFT code, 2 runs (106 atoms): 86 to 91 s each on one H100.", "a stretch of the search for hops, in r²SCAN at the searches' cutoff, in our DFT code, 9 runs (106 atoms): 584 to 1,890 s each on one H100.", "searches for saddles and their ends with a learned potential, and not DFT, 6 runs (106 atoms): 566 to 702 s each on one shared H100.", "saddles from proposed paths, in r²SCAN at the searches' cutoff, in our DFT code, 3 runs (106 atoms): 169 to 371 s each on one H100.", "bands that could complete a lower chain, in r²SCAN at the searches' cutoff, in our DFT code, 4 runs (106 atoms): 48 to 90 s each on one H100.", "relaxations of the film with the guest taken out, in r²SCAN at the searches' cutoff, in our DFT code, 3 runs (105 atoms): 151 to 263 s each on 4 vCPUs (AMD EPYC 9755, Intel Xeon).", "single points in r²SCAN, with the search for lower states, in our DFT code, 8 runs (105 to 106 atoms): 68 to 553 s each on 8 vCPUs (AMD EPYC 9755).", "single points in r²SCAN, then r²SCAN+rVV10, then PBEsol, with the search for lower states, in our DFT code, 6 runs (106 atoms): 156 to 206 s each on 8 vCPUs (AMD EPYC 9755).", "single points in HSE06, then DD-PBE0, with the search for lower states, in our DFT code, 6 runs (106 atoms): 26 to 53 s each on one H100."]}